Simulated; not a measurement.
{"what": "the O 1s XPS line, atom by atom", "series": ["the O 1s line in this stack, by the atom's bonds and depth, with typical atoms of the commonest and the most unlike bondings"], "stack": "GeO₂ on Ge(001)", "model": "The clean cell has 193 atoms and is 11.4 × 11.4 Å in the plane. It repeats 18 Å of Ge and 11 Å of amorphous GeO₂, with no vacuum. In the plane the Ge has r²SCAN's lattice constant (a = 5.677 Å). The film is one small, fully bonded network of about 3.6 g/cm³, which stands in for the glass. The channel's atoms with one, two and three bonds to O number 4, 4 and 0 at interface 1, and 1, 4 and 3 at interface 2. The cell is one of 48 networks that were annealed by switching bonds under a model of springs, with six H atoms on chosen sorts of site. The learned potential PET-MAD relaxed the lowest, and r²SCAN chose among eight for a low energy, a clean gap, a small field in the channel and a usual density. The cell was aged until 47 anneals and pushes with PET-MAD proposed nothing that r²SCAN put 0.01 eV lower. r²SCAN then relaxed its atoms and its period. A real interface has many local structures, and this is only one.", "method": "XPS binding energies by ΔSCF in VASP 6.6.1, with plane waves to 420 eV and PAW potentials, in the screened hybrid HSE06, the meta-GGA r²SCAN and the GGA PBEsol, each self-consistent. A binding energy is the total energy with one core electron taken from one atom, less the ground state's, with the atoms held. The valence electrons relax about the hole. The hole is spherical and has no spin, and the other core electrons are frozen, so there are no multiplets, spin–orbit splittings, satellites or widths. The structures were relaxed beforehand in our DFT code's HSE06. The runs have the one k-point (¼, ¼, ¼). The electron leaves the cell, and the hole's periodic images are removed by this study's own solution of Komsa and Pasquarello's model, with the layers' calculated optical permittivities. That leaves a lone hole at its nearest interface, with the thick layer on each side going on for ever, and with any layer of under 8.5 Å between them as it is. No layer has free carriers. The PAW files are Ge_d_GW, H and O. VASP's warning from BRMIX comes once, as a charged cell's run starts from neutral atoms' densities, and is harmless there. Where mixing didn't settle, a run went on by direct minimisation, and any error from FEXCP is that first try's.", "known_errors": "Against measurements, this study's HSE06 values (r²SCAN's at metals) were off on average by 0.32 eV (28.4%) in 55 shifts of atoms at interfaces or defects (with the right sign in 50 of the 51 of 0.3 eV or more), 0.33 eV (12.1%) in 16 shifts between layers (with the right sign in 16 of the 16 of 0.3 eV or more) and 0.42 eV (42% of a typical shift of 1 eV) in 38 lines counted from another element's or from a metal's Fermi level. Our marks are 25% with nine right signs in ten for each of the first two groups, and 0.5 eV for the third. By those, the first misses. Without GeO₂'s values, whose miss led us to change Ge's PAW file, the first group was 0.29 eV (26.6%) off, and the first misses. 49 more measured values have no calculated one. A measured peak's assignment to a bonding is itself often inferred, and some were measured on another shell, as Ga's and Ge's 3d. Of the shifts in the first two groups, O's 12 were 0.50 eV (32.1%) off. As a test of the frozen core, HSE06's shifts between gas molecules were set against all-electron ΔSCF in PySCF: O 1s was, on average over 15 shifts, 0.02 eV (1%) off. In r²SCAN, a cell of twice the area moved six shifts in three clean stacks by up to 0.04 eV (4% of a shift of 1 eV), and a 4 × 4 mesh of k-points by up to 0.01. A shift between two layers includes this model's interface dipole. Its error can only be judged from the band offsets, which have the functional's own error too. In our DFT code's HSE06 its barrier for holes from Ge into amorphous GeO₂, as a mean over its interfaces, is 0.64 eV (16%) under the median of 3 laboratories' measurements, which span 0.9 eV.", "notes": ["A hole and its periodic images can pull an empty level under the filled ones, and the lowest state then has electrons in that level, which sudden photoemission need not put there. Where that happened or was likely, or the run didn't settle, the value is instead that of the state which direct minimisation reaches from the ground state's orbitals, with no empty bands, of which VASP warns. That is so in PBEsol for O166."], "conventions": "A shift is positive where the binding energy is higher, and counts from a layer's mean line in the clean stack: O 1s from that of the amorphous GeO₂. A mean line is that of the layer's regular inner atoms, with their mean initial state and the mean screening of up to three of them. A shift's initial-state part is that of the core's Kohn–Sham level in the ground state, and its final-state part is the rest, which comes from how the hole is screened. Each binding energy is calculated as a difference from the same line in a gas, and put on an absolute scale by the measured O 1s at 539.9 eV in H₂O (as given in Huang, J. Chem. Theory Comput., 20, 7990, 2024). A shift uses no measured value. The valence edge of Ge is its bulk's, at the layer's middle in the clean stack, in each functional's own bands, and a crystal's includes spin–orbit coupling. Its distance from this cell's last filled level is our DFT code's, with r²SCAN's for PBEsol. A measurement from the Fermi level is higher by that level's height over the edge. An IAO charge is an atom's charge in our DFT code's intrinsic atomic orbitals, in HSE06, without the hole. Atoms keep their numbers in the clean stack. A depth counts from the plane that divides two layers, which an interface's own atoms can lie on either side of. Both interfaces are Ge(001) under GeO₂.", "mean_lines": [{"line": "O 1s", "layer": "amorphous GeO₂", "inner_atoms": 24, "of_which_a_hole_counts_in_the_mean": 3, "shift_eV": "the zero", "O 1s binding energy from the valence edge of Ge, eV": {"HSE06": 531.34, "r²SCAN": 531.52, "PBEsol": 531.73}, "standard_deviation_of_their_initial_state_shifts_in_PBEsol_eV": 0.15, "slope_of_the_layer's_initial_state_shifts_along_z_in_PBEsol_eV_per_nm": -0.06, "part of the line that is screening by the other layers, in the continuum model, eV": -0.24}], "atoms_with_a_hole": [{"atom": "O166", "place": "5.0 Å into the amorphous GeO₂ from interface 2", "bonds_angstrom": {"Ge110": 1.768, "Ge129": 1.772}, "bond_angles_degrees": [125], "iao_charge": -0.83, "O 1s shift, eV": {"HSE06": -0.01, "r²SCAN": -0.02, "PBEsol": 0.0}, "parts_of_PBEsol's_shift_eV": {"initial_state": 0.11, "final_state": -0.11}}, {"atom": "O105", "place": "4.9 Å into the amorphous GeO₂ from interface 2", "bonds_angstrom": {"H106": 0.961, "Ge107": 1.736}, "bond_angles_degrees": [116], "iao_charge": -0.81, "O 1s shift, eV": {"HSE06": 0.52, "r²SCAN": 0.54, "PBEsol": 0.47}, "parts_of_PBEsol's_shift_eV": {"initial_state": -0.28, "final_state": 0.75}}, {"atom": "O157", "place": "4.8 Å into the amorphous GeO₂ from interface 2", "bonds_angstrom": {"Ge112": 1.725, "Ge108": 1.737}, "bond_angles_degrees": [128], "iao_charge": -0.83, "O 1s shift, eV": {"HSE06": 0.26, "r²SCAN": 0.25, "PBEsol": 0.26}, "parts_of_PBEsol's_shift_eV": {"initial_state": 0.13, "final_state": 0.13}}, {"atom": "O142", "place": "4.0 Å into the amorphous GeO₂ from interface 2", "bonds_angstrom": {"Ge108": 1.743, "Ge103": 1.769}, "bond_angles_degrees": [118], "iao_charge": -0.84, "O 1s shift, eV": {"HSE06": -0.15, "r²SCAN": -0.14, "PBEsol": -0.13}, "parts_of_PBEsol's_shift_eV": {"initial_state": -0.11, "final_state": -0.02}}, {"atom": "O174", "place": "0.8 Å into the Ge from interface 2", "bonds_angstrom": {"Ge8": 1.788, "Ge7": 1.802}, "bond_angles_degrees": [135], "iao_charge": -0.8, "O 1s shift, eV": {"HSE06": -1.15, "r²SCAN": -1.12, "PBEsol": -1.11}, "parts_of_PBEsol's_shift_eV": {"initial_state": 0.07, "final_state": -1.18}}], "agreement_of_the_functionals_on_those_shifts": {"margin": 0.1, "all methods": {"on_each_atom's_sign": {"agree": 4, "disagree": 0, "too_close_to_tell": 1}, "on_each_pair's_order": {"agree": 10, "disagree": 0}}, "r²SCAN against HSE06": {"on_each_atom's_sign": {"agree": 4, "disagree": 0, "too_close_to_tell": 1}, "on_each_pair's_order": {"agree": 10, "disagree": 0}, "mean_difference": 0.008, "mean_absolute_difference_as_percent_of_the_mean_size": 3.8, "mean_absolute_difference_in_changes_between_atoms_as_percent_of_their_mean_size": 2.9}, "PBEsol against HSE06": {"on_each_atom's_sign": {"agree": 4, "disagree": 0, "too_close_to_tell": 1}, "on_each_pair's_order": {"agree": 10, "disagree": 0}, "mean_difference": 0.004, "mean_absolute_difference_as_percent_of_the_mean_size": 5.7, "mean_absolute_difference_in_changes_between_atoms_as_percent_of_their_mean_size": 5.3}}, "PBEsol's initial-state shifts of all the O atoms, with no hole": [{"layer": "amorphous GeO₂", "bonded_to": "two Ge", "atoms": 62, "mean_eV": -0.01, "range_eV": [-0.34, 0.33]}, {"layer": "amorphous GeO₂", "bonded_to": "one Ge and one H", "atoms": 1, "mean_eV": -0.28}], "median minutes for one hole on 32 CPUs, with each functional starting from the last one's orbitals": {"PBEsol": 7.2, "r²SCAN": 10.1, "HSE06": 60.6}, "run_times": ["single points of the ground state in VASP, in PBEsol, then r²SCAN, then HSE06 (193 atoms): 6,441 s on 32 vCPUs (AMD EPYC).", "single points with a core hole in VASP, in PBEsol, then r²SCAN, then HSE06, 5 runs (193 atoms): 3,884 to 5,535 s each on 32 vCPUs (AMD EPYC, Intel Xeon).", "single points with a core hole and no empty bands in VASP, from PBEsol's ground state, in PBEsol (193 atoms): 823 s on 32 vCPUs (AMD EPYC)."]}